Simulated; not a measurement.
{"formula": "Bi4Ir6O19", "space_group": "I23", "property": "orbital make-up of the electronic states", "method": {"name": "r²SCAN, with Löwdin's projections of the states", "program": "our DFT code", "known_error": "In our tests on 61 crystals, our DFT code and VASP agreed within 0.05 eV on a centre and 1 point on a share nine times in ten, but another choice of orbitals often changes a share by 10 to 60% of itself, and typically moves a centre by 0.1 eV, or by 0.3 for an early metal's d and 0.7 for a metal's p."}, "notes": ["Our DFT code projects the states on free atoms' orbitals, made orthogonal by Löwdin's method, and our own script averages over energy, so counts and shares are approximate.", "A shell's centre is the mean energy of the middle 80% of its filled states, over all its element's atoms, and its marks are the means around their 10% and 90% points. Its count includes its share of the bonds, so a formally empty shell has one too.", "What a shell has below the lowest energy that is counted, as in the 2s bands of N, O and F, is left out, so its count can be short.", "Energies are from the Fermi level, and states are counted down to −12 eV, or −17 for Bi 6s. A shell may have gaps between its marks, so its centre is a mean and needn't be a level. Weight in a distant band can pull a mark far out, and the centre too.", "Densities of states are of both spins, and are converged to about 5%, except beside narrow peaks and in dips. Those at the Fermi level are averaged over about 0.1 eV, so beside a steep edge they take in its tail.", "The rest of the states lies in shells that aren't named, such as most elements' outer s, or in no orbital, as between the atoms. Most metals' empty p shells aren't projected on, so their neighbours' counts and shares take in part of that weight.", "These states are calculated without spin–orbit coupling, which would split Bi 6p and Ir 5d.", "The remaining notes are on the crystal's structure and ground state.", "Without a U, r²SCAN can turn an insulating oxide or halide with moments into a metal.", "The magnetic orders were compared without spin–orbit coupling, which is strong on Ir, and can change which is lowest.", "r²SCAN can give a metal moments that are too large, or that the real one lacks, and can choose the wrong order."], "structure": {"cell": {"a": 8.994}, "sites": [["Bi", "8c", 0.1531, 0.1531, 0.1531], ["Ir", "12e", 0.1488, 0.5, 0], ["O", "2a", 0, 0, 0], ["O", "12d", 0.3256, 0, 0], ["O", "24f", 0.0116, 0.2834, 0.6662]], "relaxed_in": "r²SCAN", "starting_structure": "a calculated one from the Alexandria database"}, "values": {"filled_shells": {"Bi 6s": {"electrons_per_atom": 1.8, "centre_eV": -10.01, "lower_mark_eV": -11.3, "upper_mark_eV": -3.5}, "Bi 6p": {"electrons_per_atom": 1.2, "centre_eV": -4.82, "lower_mark_eV": -7.7, "upper_mark_eV": -1.1}, "Ir 5d": {"electrons_per_atom": 6.6, "centre_eV": -4.17, "lower_mark_eV": -7.8, "upper_mark_eV": -0.6}, "O 2p": {"electrons_per_atom": 4.9, "centre_eV": -4.56, "lower_mark_eV": -7.7, "upper_mark_eV": -1.7}}, "states_at_the_fermi_level_per_eV_per_atom": 0.21, "mean_states_per_eV_per_atom_in_ranges_from_the_fermi_level": {"−1.5 to 0 eV": 0.5, "−0.3 to 0 eV": 0.21, "0 to 0.3 eV": 0.39, "0 to 1.5 eV": 0.18}, "shares_at_the_fermi_level_percent": {"Ir 5d": 57, "O 2p": 34, "Bi 6p": 6, "Bi 6s": 1, "the rest": 2}, "states_at_the_fermi_level_per_eV_per_atom_of_its_element": {"Bi 6s": 0.018, "Bi 6p": 0.09, "Ir 5d": 0.58, "O 2p": 0.11}}, "ground_state": {"method": "r²SCAN", "program": "our DFT code", "energy_above_hull_meV_per_atom": 99, "magnetic_order": "ferrimagnetic"}, "notes_on_the_results": {"notes": ["Within 1.5 eV of the Fermi level the density of states, per eV and atom and averaged over about 0.1 eV, is highest (0.77) at −0.95 eV. It stays above half of that from −1.28 to −0.33 eV. Within 1.5 eV of the Fermi level it is lowest (0.000) at +1.40 eV.", "The remaining notes are on the crystal's structure and ground state.", "Spin–orbit coupling takes the ground state's density of states at the Fermi level from 0.21 to 0.29 per eV per atom."]}, "run_times": {"this_property": ["Our DFT code, r²SCAN single point with density of states (29 atoms, 6×6×6 k-mesh, 11×11×11 k-mesh for the density of states, spin-polarised): 6.6 min on 16 vCPUs (AMD EPYC)."]}}